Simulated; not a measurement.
{"formula": "C13H11Cl2N3O3", "space_group": "P2_1", "property": "spin–orbit splittings at the band edges", "method": {"name": "r²SCAN with spin–orbit coupling", "program": "dft", "known_error": "In our tests on 11 semiconductors with no atom heavier than tellurium, r²SCAN's split-off energies were typically 5% under the measured ones (in Carrier and Wei, arXiv:cond-mat/0403409), while its gaps are usually too narrow, and its spin splittings have had only one test against measurement (Sakano et al., arXiv:1205.3005)."}, "notes": ["The bands, and so the gap, were made self-consistent with spin–orbit coupling, with no atom moved.", "Coordinates of k are in the reciprocal axes of the conventional cell.", "The remaining notes are on the crystal's structure and ground state.", "In a crystal of molecules, the gap in r²SCAN+rVV10 was typically 35 to 45% narrower than by G₀W₀ in our tests."], "structure": {"cell": {"a": 3.731, "b": 13.213, "c": 13.198, "beta": 94.11}, "sites": [["C", "2a", 0.0433, 0, 0.3779], ["C", "2a", 0.0339, 0.4342, 0.1228], ["C", "2a", 0.0885, 0.5094, 0.1951], ["C", "2a", 0.1692, 0.338, 0.1449], ["C", "2a", 0.1573, 0.4729, 0.7201], ["C", "2a", 0.1831, 0.547, 0.7952], ["C", "2a", 0.2788, 0.4916, 0.2884], ["C", "2a", 0.3123, 0.3786, 0.7426], ["C", "2a", 0.3517, 0.316, 0.237], ["C", "2a", 0.3851, 0.8708, 0.596], ["C", "2a", 0.3553, 0.5239, 0.8889], ["C", "2a", 0.4114, 0.3929, 0.3096], ["C", "2a", 0.4815, 0.3636, 0.8387], ["H", "2a", 0.0298, 0.8489, 0.4329], ["H", "2a", 0.132, 0.1741, 0.5005], ["H", "2a", 0.1187, 0.948, 0.949], ["H", "2a", 0.036, 0.674, 0.3971], ["H", "2a", 0.0633, 0.6206, 0.7805], ["H", "2a", 0.3085, 0.3171, 0.6881], ["H", "2a", 0.2947, 0.7933, 0.5811], ["H", "2a", 0.3752, 0.5803, 0.9489], ["H", "2a", 0.4537, 0.2405, 0.2537], ["H", "2a", 0.3931, 0.7914, 0.1417], ["H", "2a", 0.4845, 0.5402, 0.4147], ["O", "2a", 0.0896, 0.2178, 0.5581], ["O", "2a", 0.1458, 0.0873, 0.3958], ["O", "2a", 0.3308, 0.5675, 0.3548], ["N", "2a", 0.1169, 0.9225, 0.4443], ["N", "2a", 0.3117, 0.9434, 0.5322], ["N", "2a", 0.4968, 0.9341, 0.0888], ["Cl", "2a", 0.0808, 0.1294, 0.8295], ["Cl", "2a", 0.1024, 0.2454, 0.0527]], "relaxed_in": "r²SCAN+rVV10", "starting_structure": "a measured one from the Crystallography Open Database"}, "values": {"r²SCAN_gap_without_the_coupling_eV": 2.23, "r²SCAN_gap_with_the_coupling_eV": 2.23, "valence_top_at": "zone-boundary point k = (0, 0, 0.5)", "conduction_bottom_at": "zone-boundary point k = (0, 0, 0.5)", "valence_spin_splitting_meV": 0, "valence_spin_splitting_coefficient_α_eV_Å": "under 0.05", "conduction_spin_splitting_meV": 0, "conduction_spin_splitting_coefficient_α_eV_Å": "under 0.05"}, "ground_state": {"method": "r²SCAN+rVV10", "program": "dft", "energy_above_hull_meV_per_atom": 311, "magnetic_order": "none"}, "notes_on_the_results": {"notes": ["Without the coupling, neither edge is a threefold level that lies clear of the other bands, so no split-off energy is given.", "Spins at the valence edge: the band's two branches lie within 1 meV of each other. Near the zone-boundary point k = (0, 0, 0.5) they have no splitting that is linear in k, or one with a coefficient under 0.05 eV Å.", "Spins at the conduction edge: the band's two branches lie within 1 meV of each other. Near the zone-boundary point k = (0, 0, 0.5) they have no splitting that is linear in k, or one with a coefficient under 0.05 eV Å.", "The remaining notes are on the crystal's structure and ground state.", "Its volume ends 7% smaller than in the measured structure from which it began. The calculation leaves out thermal and zero-point expansion."]}, "run_times": {"this_property": ["r²SCAN single point, 2 runs (64 atoms): 20 s (20 k-points) and 36 s (64 k-points) on 16 vCPUs (Intel Xeon).", "r²SCAN single point with band energies, 2 runs (64 atoms, 20 k-points): 27 s (bands at 68 k-points) and 37 s (bands at 29 k-points) on 16 vCPUs.", "r²SCAN+SOC single point with band energies (64 atoms, 20 k-points, with a search for the band edges over many further k-points): 3.6 min on 16 vCPUs (Intel Xeon).", "Together these used 90 vCPU-minutes."]}}